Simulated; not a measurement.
{"property": "hyperfine couplings of a paramagnetic defect, as ESR and ENDOR would see them", "host": "hexagonal La₂O₃", "formula": "La2O3", "defect": "C on a site of O", "symbol": "C_O", "charge": 0, "spin_S": "1", "lies_on": "site 1 of O's 2 kinds (6 La at a mean 2.73 Å in the crystal)", "method": "Every coupling is calculated by DFT, and not measured, in the plane-wave PAW program VASP 6.6.1 (a patched build), with the tensors as in Szász, Hornos, Marsman and Gali (Phys. Rev. B 88, 075202). Each is under its method's name: the screened hybrid HSE06; DD-PBE0, an unscreened hybrid with a share of 1/ε∞ = 0.225 of exact exchange (with ε∞ from r²SCAN in our DFT code); the meta-GGA r²SCAN; or the GGA PBEsol. With less exact exchange a trapped carrier tends to spread further. The cell has 120 sites, on r²SCAN's lattice from our DFT code, with the Γ point alone, a cutoff of 400 eV and the PAW files C, La_GW and O. The starting structure and the spin came from an earlier search over sites, shapes and spins, in r²SCAN and HSE06 in our DFT code. HSE06 relaxed it at that spin, aiming at forces under 0.05 eV/Å. Each method was then made self-consistent at that one structure and spin, from HSE06's orbitals. The contact term includes VASP's perturbative term for the core's polarisation at C and O, which VASP finds with a GGA's potential in every method. It leaves out the frozen core's polarisation at La. No quadrupole coupling is given for La, as the field gradient there depends too much on the PAW file or on spin–orbit coupling. The calculation is scalar-relativistic, with no spin–orbit coupling, and so has no g shift and no orbital term. It has no vibrations either. Nuclear spins, moments and abundances are from EasySpin's table, after Stone (IAEA INDC(NDS)-0658 and 0650).", "lab_check": "For nuclei other than transition-metal guests' own, the method passed its check against 73 measured couplings of 45 centres: HSE06's median error in a coupling's size was 7%, with 65 within 30%. DD-PBE0's was 7%, r²SCAN's 10% and PBEsol's 19%. HSE06's median error in 16 measured quadrupole couplings' sizes was 8%, and 58 of 71 centres had the point group of their source's model. Signs weren't checked, and many of the measured values were read from abstracts or from others' tables. Another 8 measured centres have no finished calculation.", "known_error": "In tests in HSE06 on a few centres, the largest coupling of the atom with the most spin changed by up to 7% in a cell twice as large (5 centres, in SiC, AlN, Si₃N₄ and HfO₂), by up to 3% with a higher cutoff and finer grids (9 centres), and by under 1% when relaxed further (10). In the first two of those tests, weaker couplings changed by up to 11% and 6%. All of those were at the Γ point. For five more centres in smaller cells of InGaZnO₄, In₂O₃ and ZnO, three of them at a mean-value point, the higher cutoff and finer grids changed none by over 4%. In narrower gaps the spin reaches further, and the errors are larger: for Se⁺ in Si, in PBEsol, 512 sites on a mesh changed the nearest Si's coupling by about 20%, and a weaker one by over a factor of two. Each PAW file was tested on a few small radicals or free ions, against all-electron X2C in PySCF in the same functional, with the coupling's operator by our own code. Each isotope below has VASP's error in a for the worst test with s-like spin, and for the worst with pure p or d spin, whose a comes from polarisation alone, where there was such a test. Those errors are percentages of the all-electron HSE06 value, and a positive one lies on the side away from zero. With p or d spin, much of r²SCAN's and PBEsol's difference from HSE06 in a is this error in the core's treatment, so b and the atoms' spins compare the functionals more fairly. The field gradients weren't tested in that way. Quadrupole couplings of B, Zn, Ga, Ge and In may be somewhat off. Searching 61 defects again, with three times the random moves, found a lower state at 7 of their 183 stable charges (4%).", "definitions": "Couplings are for H = S·A·I, with the state's whole spin S, and include the sign of the isotope's magnetic moment. The isotropic part a is the contact term. The axial part b is half of the dipolar principal value of largest size, so an axial tensor has a + 2b along its axis and a − b across it. At g = 2, 28.0 MHz splits a line by 1 mT. Vzz is the electric field gradient's principal value of largest size, and η is |Vxx − Vyy|/|Vzz|. In the methods other than HSE06, b and Vzz are from the principal values whose axes lie nearest to HSE06's. An atom's spin is the net spin, in electrons, of all the space that is nearer to it than to any other atom, so a vacancy's is shared among its neighbours. The parts by angular momentum are those within its PAW sphere, which misses much of a diffuse orbital and can take in some of a neighbour's. Places are in Å from the defect's middle. They and the axes are in the Cartesian frame of the primitive cell below. A small v is a vacancy.", "notes": ["A list of an atom's neighbours stops at twelve, so more can lie within its range of lengths."], "structure_in_HSE06": {"in_words": "One C lies on a 6-fold site of O, with 6 La at 2.79 to 2.80 Å and 6 O at 3.13 to 3.20 Å.", "atoms_as_element_x_y_z_spin": ["C 0.00 0.00 0.00 1.61", "La -2.02 1.13 -1.56 0.04", "La 2.02 -1.13 1.56 0.04", "La 0.02 2.32 1.56 0.04", "La -0.02 -2.32 -1.56 0.04", "La 2.02 1.16 -1.55 0.02", "La -2.02 -1.17 1.55 0.02", "O -0.01 2.25 -2.18 0.03", "O 0.01 -2.25 2.18 0.03", "O -1.95 1.13 2.18 0.03", "O 1.95 -1.13 -2.18 0.03", "O -1.99 -1.15 -2.23 0.00", "O 1.99 1.15 2.23 0.00"]}, "spin_on_all_atoms_by_element": {"HSE06": {"C": 1.61, "La": 0.22, "O": 0.17}, "DD-PBE0": {"C": 1.61, "La": 0.22, "O": 0.17}, "r²SCAN": {"C": 1.6, "La": 0.22, "O": 0.18}, "PBEsol": {"C": 1.53, "La": 0.25, "O": 0.22}}, "isotopes": {"¹³C": {"I": "1/2", "γ/2π_MHz/T": 10.708, "natural_abundance_percent": 1.07, "tests_on_radicals": {"with s-like spin": {"all_electron_a_in_HSE06_MHz": 288, "VASP's_error_percent": {"HSE06": 1, "r²SCAN": 9, "PBEsol": 5}}, "with pure p spin": {"all_electron_a_in_HSE06_MHz": 83.2, "VASP's_error_percent": {"HSE06": 5, "r²SCAN": 40, "PBEsol": 19}}, "VASP's_error_in_b_in_HSE06_percent": 3}}, "¹³⁹La": {"I": "7/2", "γ/2π_MHz/T": 6.061, "Q_barn": 0.2, "natural_abundance_percent": 99.91, "tests_on_radicals": {"with pure d spin": "none", "with s-like spin": {"all_electron_a_in_HSE06_MHz": 2920, "VASP's_error_percent": {"HSE06": -8, "r²SCAN": -11, "PBEsol": -17}}, "VASP's_error_in_b_in_HSE06_percent": -2}}, "¹⁷O": {"I": "5/2", "γ/2π_MHz/T": -5.774, "Q_barn": -0.0256, "natural_abundance_percent": 0.038, "tests_on_radicals": {"with s-like spin": {"all_electron_a_in_HSE06_MHz": -275, "VASP's_error_percent": {"HSE06": 3, "r²SCAN": 15, "PBEsol": 6}}, "with pure p spin": {"all_electron_a_in_HSE06_MHz": -58.8, "VASP's_error_percent": {"HSE06": 5, "r²SCAN": 69, "PBEsol": 19}}, "VASP's_error_in_b_in_HSE06_percent": 2}}}, "about_the_shells": "No symmetry was imposed on the runs. The approximate point group has those of the crystal's operations that keep the nearby atoms within 0.07 Å (0.2 Å in a flexible network, if its bonds match), and the main spins and their couplings within 15%, in HSE06 or on a mesh if one was run. Spins and tensors are averaged over it, since the supercell and its k-point often have less symmetry than the defect. Where they split like nuclei by more than that, the group found is too low. A shell is the nuclei of one element that lie about as far from the defect's middle and whose principal values match within about 5% of the largest, by symmetry or by chance. Its values are their mean, and its place, neighbours and axis are those of one of them. Only the defect's own atoms, those with the most spin and the most strongly coupled are given, and none that lies nearly as close to the defect's image in the next cell. The values are for one frozen structure, whose spin can be gathered on fewer atoms than ESR finds. A real centre that hops or tunnels between like distortions shows their average, and one on another of the host's sites may differ.", "approximate_point_group": "C2h", "shells": [{"nucleus": "¹³C", "count": 1, "role": "the defect's own and the one with the most spin in HSE06", "place_Å": "0.00 0.00 0.00", "neighbours": "6 La at 2.79 to 2.80 Å and 6 O at 3.13 to 3.20 Å", "spin_on_each_atom": {"HSE06": 1.612, "DD-PBE0": 1.607, "r²SCAN": 1.6, "PBEsol": 1.53}, "spin_in_its_sphere_in_HSE06": {"s": 0.029, "p": 0.707}, "isotropic_a_MHz": {"r²SCAN": 70.6}, "core's_part_of_a_in_HSE06_MHz": -73.7, "axial_b_MHz": {"HSE06": -30.8, "DD-PBE0": -30.8, "r²SCAN": -31.0, "PBEsol": -28.4}, "principal_values_in_HSE06_MHz": [-50.9, 43.0, 40.0], "axis_of_b_in_HSE06": "0.86 0.49 0.14"}, {"nucleus": "¹³⁹La", "count": 4, "place_Å": "0.02 2.32 1.56", "from_the_nearest_atom_with_the_most_spin_Å": 2.79, "neighbours": "6 O at 2.34 to 2.76 Å and 1 C at 2.79 Å", "spin_on_each_atom": {"HSE06": 0.044, "DD-PBE0": 0.044, "r²SCAN": 0.043, "PBEsol": 0.048}, "spin_in_its_sphere_in_HSE06": {"s": 0.003, "p": 0.011, "d": 0.01, "f": 0.006}, "isotropic_a_MHz": {"HSE06": 47.3, "DD-PBE0": 46.4, "r²SCAN": 51.8, "PBEsol": 37.8}, "axial_b_MHz": {"HSE06": 13.6, "DD-PBE0": 13.7, "r²SCAN": 14.1, "PBEsol": 14.2}, "principal_values_in_HSE06_MHz": [74.4, 35.1, 32.3], "axis_of_b_in_HSE06": "0.06 0.82 0.57"}, {"nucleus": "¹³⁹La", "count": 2, "place_Å": "2.02 1.16 -1.55", "from_the_nearest_atom_with_the_most_spin_Å": 2.8, "neighbours": "6 O at 2.34 to 2.74 Å and 1 C at 2.80 Å", "spin_on_each_atom": {"HSE06": 0.019, "DD-PBE0": 0.019, "r²SCAN": 0.018, "PBEsol": 0.024}, "spin_in_its_sphere_in_HSE06": {"s": 0.001, "p": 0.005, "d": 0.003, "f": 0.004}, "isotropic_a_MHz": {"HSE06": 11.1, "DD-PBE0": 10.9, "r²SCAN": 11.6, "PBEsol": 8.78}, "axial_b_MHz": {"HSE06": 7.37, "DD-PBE0": 7.45, "r²SCAN": 7.79, "PBEsol": 8.29}, "principal_values_in_HSE06_MHz": [25.9, 4.74, 2.8], "axis_of_b_in_HSE06": "0.82 0.48 -0.31"}, {"nucleus": "¹⁷O", "count": 4, "place_Å": "1.95 -1.13 -2.18", "from_the_nearest_atom_with_the_most_spin_Å": 3.14, "neighbours": "4 La at 2.37 to 2.43 Å", "spin_on_each_atom": {"HSE06": 0.026, "DD-PBE0": 0.026, "r²SCAN": 0.026, "PBEsol": 0.03}, "spin_in_its_sphere_in_HSE06": {"s": 0.001, "p": 0.015}, "isotropic_a_MHz": {"HSE06": -2.16, "DD-PBE0": -2.1, "r²SCAN": -2.75, "PBEsol": -1.49}, "core's_part_of_a_in_HSE06_MHz": 1.23, "axial_b_MHz": {"HSE06": -1.53, "DD-PBE0": -1.55, "r²SCAN": -1.66, "PBEsol": -1.68}, "principal_values_in_HSE06_MHz": [-5.23, -0.84, -0.41], "axis_of_b_in_HSE06": "-0.49 0.34 0.80", "quadrupole_coupling_eQVzz/h_MHz": {"HSE06": -0.47, "DD-PBE0": -0.47, "r²SCAN": -0.45, "PBEsol": -0.55}, "η_in_HSE06": 0.14}, {"nucleus": "¹³⁹La", "count": 4, "place_Å": "1.97 -1.14 -4.61", "from_the_nearest_atom_with_the_most_spin_Å": 5.14, "neighbours": "7 O at 2.36 to 2.74 Å", "spin_on_each_atom": {"HSE06": 0.001, "DD-PBE0": 0.001, "r²SCAN": 0.001, "PBEsol": 0.001}, "isotropic_a_MHz": {"HSE06": 2.74, "DD-PBE0": 2.81, "r²SCAN": 3.29, "PBEsol": 3.38}, "axial_b_MHz": {"HSE06": 0.33, "DD-PBE0": 0.34, "r²SCAN": 0.37, "PBEsol": 0.47}, "principal_values_in_HSE06_MHz": [3.41, 2.45, 2.38], "axis_of_b_in_HSE06": "-0.23 -0.04 0.97"}, {"nucleus": "¹⁷O", "count": 4, "place_Å": "-0.01 -4.57 -2.19", "from_the_nearest_atom_with_the_most_spin_Å": 5.07, "neighbours": "4 La at 2.34 to 2.44 Å", "spin_on_each_atom": {"HSE06": 0.008, "DD-PBE0": 0.008, "r²SCAN": 0.01, "PBEsol": 0.011}, "spin_in_its_sphere_in_HSE06": {"p": 0.007}, "isotropic_a_MHz": {"HSE06": -1.9, "DD-PBE0": -1.87, "r²SCAN": -2.13, "PBEsol": -1.68}, "core's_part_of_a_in_HSE06_MHz": 0.56, "axial_b_MHz": {"HSE06": -0.72, "DD-PBE0": -0.73, "r²SCAN": -0.82, "PBEsol": -0.91}, "principal_values_in_HSE06_MHz": [-3.34, -1.23, -1.12], "axis_of_b_in_HSE06": "-0.09 0.99 0.10", "quadrupole_coupling_eQVzz/h_MHz": {"HSE06": -0.49, "DD-PBE0": -0.49, "r²SCAN": -0.44, "PBEsol": -0.48}, "η_in_HSE06": 0.21}, {"nucleus": "¹⁷O", "count": 2, "place_Å": "3.97 2.29 -2.19", "from_the_nearest_atom_with_the_most_spin_Å": 5.08, "neighbours": "4 La at 2.34 to 2.44 Å", "spin_on_each_atom": {"HSE06": 0.005, "DD-PBE0": 0.005, "r²SCAN": 0.006, "PBEsol": 0.008}, "spin_in_its_sphere_in_HSE06": {"p": 0.005}, "isotropic_a_MHz": {"HSE06": -1.3, "DD-PBE0": -1.29, "r²SCAN": -1.43, "PBEsol": -1.22}, "core's_part_of_a_in_HSE06_MHz": 0.39, "axial_b_MHz": {"HSE06": -0.53, "DD-PBE0": -0.53, "r²SCAN": -0.61, "PBEsol": -0.68}, "principal_values_in_HSE06_MHz": [-2.36, -0.79, -0.75], "axis_of_b_in_HSE06": "0.84 0.49 -0.23", "quadrupole_coupling_eQVzz/h_MHz": {"HSE06": -0.51, "DD-PBE0": -0.51, "r²SCAN": -0.46, "PBEsol": -0.5}, "η_in_HSE06": 0.1}, {"nucleus": "¹⁷O", "count": 4, "place_Å": "0.00 2.29 3.99", "from_the_nearest_atom_with_the_most_spin_Å": 4.6, "neighbours": "4 La at 2.36 to 2.43 Å", "spin_on_each_atom": {"HSE06": 0.003, "DD-PBE0": 0.003, "r²SCAN": 0.003, "PBEsol": 0.004}, "spin_in_its_sphere_in_HSE06": {"p": 0.002}, "isotropic_a_MHz": {"HSE06": -0.45, "DD-PBE0": -0.45, "r²SCAN": -0.54, "PBEsol": -0.43}, "core's_part_of_a_in_HSE06_MHz": 0.18, "axial_b_MHz": {"HSE06": -0.24, "DD-PBE0": -0.24, "r²SCAN": -0.29, "PBEsol": -0.34}, "principal_values_in_HSE06_MHz": [-0.93, -0.32, -0.1], "axis_of_b_in_HSE06": "-0.12 -0.21 0.97", "quadrupole_coupling_eQVzz/h_MHz": {"HSE06": -0.48, "DD-PBE0": -0.48, "r²SCAN": -0.45, "PBEsol": -0.52}, "η_in_HSE06": 0.17}], "zero_field_splitting": {"about": "It's for H = D(Sz² − S(S+1)/3) + E(Sx² − Sy²), and has only the electrons' magnetic dipole interaction, in one spin-polarised determinant. That leaves out spin–orbit coupling, which matters beside heavier atoms, or where two spins share one atom or a diatomic. It isn't corrected for spin contamination, which can change it by tens of per cent. A D or an E under about 150 MHz can be wholly the supercell's, and where E is near D/3, D's sign means little. Unless symmetry makes it zero, a small E beside a large D is rough, and is given only as a bound. It missed its check against 8 measured centres in diamond, SiC and h-BN: HSE06's median error in D's size was 42%, with 6 too large, and PBEsol's was 23%.", "D_MHz": {"HSE06": 18285, "DD-PBE0": 18210, "r²SCAN": 19088, "PBEsol": 16023}, "size_of_E_MHz": {"HSE06": "under 180", "DD-PBE0": "under 180", "r²SCAN": "under 200", "PBEsol": "under 190"}, "axis_in_HSE06": "0.86 0.50 0.14"}, "agreement_between_methods": {"about": "Each is against HSE06. The overlap is 1 − Σ|s − s′|/Σ(|s| + |s′|) over all atoms, and is 1 where their spins are the same. The counts and the mean are over the shells above that have a principal value of 5 MHz or more in HSE06, and the mean is of the changes' sizes, in the principal value whose axis lies nearest to that of HSE06's largest. DD-PBE0 has nearly HSE06's share of exact exchange in this host, so their agreement is little test.", "DD-PBE0": {"overlap_of_the_atoms'_spins": 1.0, "shells_with_the_same_sign_of_a": "4 of 4", "same_strongest_shell": true, "mean_change_in_the_largest_principal_value_percent": 0}, "r²SCAN": {"overlap_of_the_atoms'_spins": 0.99, "shells_with_the_same_sign_of_a": "4 of 4", "same_strongest_shell": false, "mean_change_in_the_largest_principal_value_percent": 36}, "PBEsol": {"overlap_of_the_atoms'_spins": 0.96, "shells_with_the_same_sign_of_a": "4 of 4", "same_strongest_shell": true, "mean_change_in_the_largest_principal_value_percent": 15}}, "host_crystal": {"space_group": "P-3m1", "primitive_cell_Å": ["3.9352 0.0000 0.0000", "-1.9676 3.4080 0.0000", "0.0000 0.0000 6.1270"], "supercell_matrix": [[2, 4, 0], [2, -2, 0], [-1, -2, -2]], "nearest_image_Å": 13.6}, "run_times": ["a rough start in PBEsol or PBEsol+U, an HSE06 relaxation, and the couplings in HSE06 and then in the three other methods, in VASP (120 atoms): 46,931 s on 16 vCPUs (AMD EPYC)."]}